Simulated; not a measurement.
{"material": "Ir(111) on BaWO₄(001) (scheelite structure)", "family": "metal films on oxides and halides", "design": {"metal": "Ir(111)", "substrate": "BaWO4(001)"}, "interface": "Ir(111) on BaWO₄(001) (scheelite structure)", "metal_structure": "fcc", "model": "A clean film on a clean face, at 0 K. It is strained to a common cell with at least six of its atoms to a layer, and never to a smaller one or a multiple of that, even where the two lattices match, so it usually meets the face at many different sites. The work of adhesion is the work to part them, or twice the metal's surface energy if that is less. The contact angle follows from it by the Young–Dupré equation.", "method": "r²SCAN+rVV10 with PAW at 450 eV, in the DFT code. The learned potential PET-MAD searched for the face's reconstruction and the film's placing, and DFT relaxed the lowest that it found, with the ceramic's lower half held and the film's outer layers rigid. There is no dipole correction. Each material's crystal and surface energy, and an insulator's band edges, were calculated once beforehand, and aren't among this design's timed runs.", "check_against_measurements": {"summary": "The work of adhesion was compared with published wetting, mostly read at second hand (Harding 1970, Ogino 1973, Li 1992, Gladkikh 2015, and others). Nearly all is of liquid drops, whose works were divided by 0.78, the median ratio of the liquids' measured tensions to the calculated surface energies. On 46 pairs, changes were 0.73 J/m² off, against 0.84 for predicting none, but changes of substrate alone were no better than predicting none, and Fe, Co and Ni on silica came out about 1 J/m² too low. So the least change is supported only for a change of metal. A single contact angle, fitted to all pairs, does better, at 0.60. Pairs that reacted in the laboratory were left out, though some are allowed here, such as Ti on MgO. The angle was not scored, and the height and the barrier are unchecked. Three pairs that were found later, on Y₂O₃ and BaTiO₃, were missed by 0.4 to 0.6 J/m², and leave those figures nearly as they are. Only 16 of the listed crystals were compared, so the rest are unchecked, as are films of Sb, Bi and compounds.", "properties": {"work of adhesion": {"bar": "missed, with an error in a change of 0.73 J/m² where at most 0.45 was allowed, and 73% of signs right where 80% were needed", "least_change_taken_as_resolved": "0.8 J/m²"}}, "failed": {"a work of adhesion's change between two substrates": "an error in a change of 0.68 J/m², against a bar of 0.45 and 0.60 for predicting no change"}}, "warnings": ["There is no Hubbard U, and no spin unless the metal is a magnet, so electrons that pass to the oxide's cations are poorly described."], "work_of_adhesion_J_per_m2": 0.75, "work_to_part_J_per_m2": 0.75, "work_to_part_before_sides_relax_J_per_m2": 1.25, "work_to_part_by_PET_MAD_J_per_m2": 0.46, "given_back_as_sides_relax_J_per_m2": {"film": 0.05, "ceramic": 0.44}, "contact_angle_degrees": 138, "metal_surface_energy_J_per_m2": 2.91, "ceramic_surface_energy_mean_of_both_faces_J_per_m2": 0.58, "first_layer_above_highest_ceramic_atom_angstrom": 2.15, "first_layer_to_nearest_ceramic_atom": {"Ir–O": {"least_angstrom": 2.11, "mean_angstrom": 2.88, "film_atoms": 15, "film_atoms_near_the_least": 6, "near_means_within_angstrom": 0.35}, "Ir–Ba": {"least_angstrom": 3.12, "mean_angstrom": 3.8, "film_atoms": 15, "film_atoms_near_the_least": 4, "near_means_within_angstrom": 0.35}, "Ir–W": {"least_angstrom": 2.95, "mean_angstrom": 3.85, "film_atoms": 15, "film_atoms_near_the_least": 2, "near_means_within_angstrom": 0.35}}, "in_the_top_angstrom_of_a_cell_of_the_bare_face": "2 O and 1 Ba", "area_angstrom2": 94.6, "film_principal_strains": [0.0145, -0.0238], "angle_as_laid_between_film_shortest_in_plane_bond_and_face_shortest_repeat_degrees": 15.9, "k_mesh": [4, 2, 1], "electron_barrier_with_HSE06_edges_eV": 2.42, "ceramic_HSE06_gap_on_its_mesh_eV": 6.33, "barrier_range_over_the_middle_atoms_eV": 0.37, "barrier_definition": "The bulk's HSE06 conduction edge, lined up on the electrostatic potential at the slab's middle atoms, less the slab's r²SCAN+rVV10 Fermi level. The range is the span of those atoms' line-ups. That span is between single sites of a thin, relaxed slab, and isn't the mean's error. In 173 test designs the innermost atoms alone moved the mean by at most about 0.25 eV.", "bulk_HSE06_and_r2SCAN_edges_seconds_on_16_CPUs": 168, "crystals": ["BaWO₄ is indexed in I41/a, with a = 5.615 Å, c = 12.570 Å, as DFT relaxed it. It started from the Materials Project's entry mp-19048, which PET-MAD relaxed first."], "structure_relaxed_by_PET_MAD": {"cell_angstrom": [[5.615, 5.615, 0.0], [-11.23, 5.615, 0.0], [0.0, 0.0, 31.151]], "elements": ["O", "O", "O", "O", "O", "O", "Ba", "Ba", "Ba", "W", "W", "W", "O", "O", "O", "O", "O", "O", "O", "O", "O", "O", "O", "O", "Ba", "Ba", "Ba", "W", "W", "W", "O", "O", "O", "O", "O", "O", "O", "O", "O", "O", "O", "O", "Ba", "Ba", "Ba", "W", "W", "W", "O", "O", "O", "O", "O", "O", "O", "O", "O", "O", "O", "O", "Ba", "Ba", "Ba", "W", "W", "W", "O", "O", "O", "O", "O", "O", "Ir", "Ir", "Ir", "Ir", "Ir", "Ir", "Ir", "Ir", "Ir", "Ir", "Ir", "Ir", "Ir", "Ir", "Ir", "Ir", "Ir", "Ir", "Ir", "Ir", "Ir", "Ir", "Ir", "Ir", "Ir", "Ir", "Ir", "Ir", "Ir", "Ir", "Ir", "Ir", "Ir", "Ir", "Ir", "Ir", "Ir", "Ir", "Ir", "Ir", "Ir", "Ir", "Ir", "Ir", "Ir", "Ir", "Ir", "Ir", "Ir", "Ir", "Ir", "Ir", "Ir", "Ir", "Ir", "Ir", "Ir", "Ir", "Ir", "Ir"], "positions_angstrom": [[-0.798, 7.224, 5.5], [-6.413, 7.224, 5.5], [-0.798, 1.609, 5.5], [-4.819, 9.631, 5.501], [0.796, 4.017, 5.501], [-4.819, 4.017, 5.501], [-2.804, 5.615, 6.404], [-8.418, 5.615, 6.404], [2.811, 5.615, 6.404], [-5.612, 8.425, 6.517], [0.002, 2.81, 6.517], [-5.612, 2.81, 6.517], [-6.909, 3.636, 7.463], [-6.909, 9.251, 7.463], [-1.294, 3.636, 7.463], [-4.311, 7.596, 7.453], [1.304, 1.982, 7.453], [1.304, 7.596, 7.453], [-1.289, 6.356, 8.534], [-6.904, 6.356, 8.534], [-1.289, 0.741, 8.534], [-4.32, 10.49, 8.536], [1.295, 4.875, 8.536], [-4.32, 4.875, 8.536], [-2.807, 8.421, 9.549], [-8.422, 8.421, 9.549], [-2.807, 2.806, 9.549], [-5.613, 5.614, 9.524], [-11.228, 5.614, 9.524], [0.001, 5.614, 9.524], [-4.896, 6.906, 10.527], [0.719, 1.291, 10.527], [0.719, 6.906, 10.527], [-6.333, 4.324, 10.527], [-6.333, 9.938, 10.527], [-0.719, 4.324, 10.527], [-3.465, 9.978, 11.703], [2.042, 4.448, 12.041], [-3.572, 4.248, 11.692], [-2.151, 6.873, 11.708], [-7.657, 6.987, 11.697], [-2.04, 1.172, 12.042], [-5.515, 8.462, 12.681], [0.003, 2.808, 12.732], [-0.098, 8.382, 12.682], [-2.868, 5.559, 12.668], [-8.358, 5.671, 12.669], [2.809, 5.616, 13.116], [-4.14, 6.318, 13.645], [-9.691, 6.321, 13.676], [1.563, 6.539, 14.072], [-7.089, 4.908, 13.646], [4.061, 4.698, 14.067], [-1.535, 4.906, 13.675], [-4.229, 8.798, 15.36], [1.611, 3.805, 14.895], [-4.104, 3.602, 14.663], [-1.407, 8.029, 15.355], [-7.126, 7.631, 14.66], [-1.603, 1.821, 14.901], [-5.614, 5.613, 15.826], [-10.776, 5.723, 16.008], [-0.454, 5.506, 16.005], [-2.815, 8.418, 16.384], [3.11, 3.125, 15.647], [-3.11, 2.49, 15.648], [-8.012, 4.58, 16.864], [4.108, 4.118, 16.779], [-2.43, 3.627, 16.848], [-3.22, 6.638, 16.879], [-8.804, 7.598, 16.84], [1.511, 7.104, 16.778], [-6.758, 9.555, 18.972], [-4.88, 11.403, 19.15], [-7.47, 12.16, 19.104], [-10.093, 12.902, 18.963], [-12.722, 13.677, 19.042], [-4.123, 8.796, 19.036], [-3.027, 13.269, 18.993], [-5.617, 14.034, 19.09], [-8.216, 14.807, 18.998], [-10.86, 15.524, 19.09], [-2.246, 10.658, 18.936], [-9.38, 10.294, 19.096], [-11.946, 11.031, 19.148], [-8.992, 17.433, 18.944], [-0.364, 12.548, 19.083], [-5.659, 8.452, 21.25], [-3.743, 10.293, 21.266], [-6.386, 11.04, 21.278], [-8.997, 11.805, 21.274], [-11.59, 12.563, 21.26], [-14.235, 13.305, 21.25], [-1.896, 12.152, 21.19], [-4.505, 12.929, 21.274], [-7.131, 13.687, 21.264], [-9.724, 14.411, 21.219], [-12.366, 15.183, 21.264], [-8.242, 9.156, 21.238], [-5.249, 15.54, 21.294], [-7.903, 16.317, 21.233], [-10.472, 17.05, 21.235], [-4.518, 7.325, 23.437], [-2.646, 9.196, 23.437], [-5.267, 9.945, 23.437], [-7.887, 10.694, 23.437], [-10.507, 11.442, 23.437], [-13.127, 12.191, 23.437], [-0.775, 11.068, 23.437], [-3.395, 11.817, 23.437], [-6.015, 12.565, 23.437], [-8.636, 13.314, 23.437], [-11.256, 14.063, 23.437], [-1.524, 13.688, 23.437], [-4.144, 14.437, 23.437], [-6.764, 15.186, 23.437], [-9.384, 15.934, 23.437], [-6.764, 9.571, 25.651], [-4.892, 11.442, 25.651], [-7.513, 12.191, 25.651], [-10.133, 12.94, 25.651], [-12.753, 13.688, 25.651], [-4.144, 8.822, 25.651], [-3.021, 13.314, 25.651], [-5.641, 14.063, 25.651], [-8.261, 14.811, 25.651], [-10.882, 15.56, 25.651], [-2.272, 10.694, 25.651], [-9.384, 10.32, 25.651], [-12.004, 11.068, 25.651], [-9.01, 17.432, 25.651], [-0.401, 12.565, 25.651]]}, "structure_relaxed_by_DFT": {"cell_angstrom": [[5.615, 5.615, 0.0], [-11.23, 5.615, 0.0], [0.0, 0.0, 31.151]], "elements": ["O", "O", "O", "O", "O", "O", "Ba", "Ba", "Ba", "W", "W", "W", "O", "O", "O", "O", "O", "O", "O", "O", "O", "O", "O", "O", "Ba", "Ba", "Ba", "W", "W", "W", "O", "O", "O", "O", "O", "O", "O", "O", "O", "O", "O", "O", "Ba", "Ba", "Ba", "W", "W", "W", "O", "O", "O", "O", "O", "O", "O", "O", "O", "O", "O", "O", "Ba", "Ba", "Ba", "W", "W", "W", "O", "O", "O", "O", "O", "O", "Ir", "Ir", "Ir", "Ir", "Ir", "Ir", "Ir", "Ir", "Ir", "Ir", "Ir", "Ir", "Ir", "Ir", "Ir", "Ir", "Ir", "Ir", "Ir", "Ir", "Ir", "Ir", "Ir", "Ir", "Ir", "Ir", "Ir", "Ir", "Ir", "Ir", "Ir", "Ir", "Ir", "Ir", "Ir", "Ir", "Ir", "Ir", "Ir", "Ir", "Ir", "Ir", "Ir", "Ir", "Ir", "Ir", "Ir", "Ir", "Ir", "Ir", "Ir", "Ir", "Ir", "Ir", "Ir", "Ir", "Ir", "Ir", "Ir", "Ir"], "positions_angstrom": [[-0.798, 7.224, 5.5], [-6.413, 7.224, 5.5], [-0.798, 1.609, 5.5], [-4.819, 9.631, 5.501], [0.796, 4.017, 5.501], [-4.819, 4.017, 5.501], [-2.804, 5.615, 6.404], [-8.418, 5.615, 6.404], [2.811, 5.615, 6.404], [-5.612, 8.425, 6.517], [0.002, 2.81, 6.517], [-5.612, 2.81, 6.517], [-6.909, 3.636, 7.463], [-6.909, 9.251, 7.463], [-1.294, 3.636, 7.463], [-4.311, 7.596, 7.453], [1.304, 1.982, 7.453], [1.304, 7.596, 7.453], [-1.289, 6.356, 8.534], [-6.904, 6.356, 8.534], [-1.289, 0.741, 8.534], [-4.32, 10.49, 8.536], [1.295, 4.875, 8.536], [-4.32, 4.875, 8.536], [-2.807, 8.421, 9.549], [-8.422, 8.421, 9.549], [-2.807, 2.806, 9.549], [-5.613, 5.614, 9.524], [-11.228, 5.614, 9.524], [0.001, 5.614, 9.524], [-4.896, 6.906, 10.527], [0.719, 1.291, 10.527], [0.719, 6.906, 10.527], [-6.333, 4.324, 10.527], [-6.333, 9.938, 10.527], [-0.719, 4.324, 10.527], [-3.445, 9.985, 11.663], [2.036, 4.434, 11.936], [-3.599, 4.249, 11.647], [-2.165, 6.855, 11.658], [-7.632, 6.978, 11.647], [-2.038, 1.181, 11.934], [-5.492, 8.477, 12.709], [0.0, 2.806, 12.749], [-0.123, 8.368, 12.71], [-2.886, 5.55, 12.636], [-8.341, 5.678, 12.64], [2.807, 5.615, 13.007], [-4.138, 6.319, 13.626], [-9.689, 6.317, 13.63], [1.554, 6.516, 13.962], [-7.086, 4.911, 13.628], [4.061, 4.714, 13.958], [-1.54, 4.908, 13.627], [-4.22, 8.802, 15.316], [1.605, 3.773, 14.843], [-4.094, 3.612, 14.582], [-1.397, 8.036, 15.315], [-7.141, 7.614, 14.573], [-1.608, 1.837, 14.84], [-5.609, 5.619, 15.822], [-10.786, 5.713, 15.94], [-0.457, 5.519, 15.941], [-2.805, 8.429, 16.349], [3.105, 3.09, 15.596], [-3.11, 2.514, 15.596], [-8.012, 4.599, 16.819], [4.114, 4.112, 16.676], [-2.458, 3.664, 16.792], [-3.209, 6.634, 16.827], [-8.771, 7.549, 16.788], [1.502, 7.103, 16.68], [-6.759, 9.558, 18.934], [-4.889, 11.415, 19.049], [-7.472, 12.163, 19.024], [-10.091, 12.914, 18.934], [-12.7, 13.673, 18.962], [-4.139, 8.785, 18.962], [-3.027, 13.279, 18.95], [-5.614, 14.046, 19.01], [-8.212, 14.797, 18.951], [-10.855, 15.53, 18.999], [-2.247, 10.647, 18.894], [-9.374, 10.298, 19.022], [-11.945, 11.036, 19.052], [-8.989, 17.439, 18.89], [-0.368, 12.546, 18.998], [-5.641, 8.439, 21.167], [-3.747, 10.293, 21.173], [-6.38, 11.043, 21.197], [-9.0, 11.808, 21.182], [-11.61, 12.56, 21.18], [-14.234, 13.314, 21.16], [-1.894, 12.161, 21.119], [-4.502, 12.92, 21.189], [-7.137, 13.688, 21.178], [-9.729, 14.42, 21.143], [-12.369, 15.184, 21.176], [-8.246, 9.162, 21.155], [-5.25, 15.544, 21.206], [-7.89, 16.32, 21.16], [-10.479, 17.049, 21.146], [-4.516, 7.326, 23.363], [-2.645, 9.197, 23.363], [-5.265, 9.946, 23.363], [-7.885, 10.695, 23.363], [-10.505, 11.443, 23.363], [-13.126, 12.192, 23.363], [-0.773, 11.069, 23.363], [-3.393, 11.818, 23.363], [-6.014, 12.566, 23.363], [-8.634, 13.315, 23.363], [-11.254, 14.063, 23.363], [-1.522, 13.689, 23.363], [-4.142, 14.438, 23.363], [-6.762, 15.186, 23.363], [-9.382, 15.935, 23.363], [-6.762, 9.572, 25.576], [-4.891, 11.443, 25.576], [-7.511, 12.192, 25.576], [-10.131, 12.94, 25.576], [-12.751, 13.689, 25.576], [-4.142, 8.823, 25.576], [-3.019, 13.315, 25.576], [-5.639, 14.063, 25.576], [-8.26, 14.812, 25.576], [-10.88, 15.561, 25.576], [-2.27, 10.695, 25.576], [-9.382, 10.32, 25.576], [-12.003, 11.069, 25.576], [-9.008, 17.432, 25.576], [-0.399, 12.566, 25.576]]}, "run_times": ["search of a film's placings with PET-MAD (132 atoms): 217 s on 16 vCPUs (AMD EPYC).", "r²SCAN+rVV10 relaxation of a slab, 5 runs (60 to 132 atoms): 43 to 540 s each on 16 vCPUs (AMD EPYC, Intel Xeon).", "r²SCAN+rVV10 levels of a slab (132 atoms): 118 s on 16 vCPUs (Intel Xeon)."]}